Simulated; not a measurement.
{"formula": "Mn2Pd8Ga", "space_group": "Immm", "property": "orbital make-up of the electronic states", "method": {"name": "r²SCAN, with Löwdin's projections of the states", "program": "our DFT code", "known_error": "In our tests on 61 crystals, our DFT code and VASP agreed within 0.05 eV on a centre and 1 point on a share nine times in ten, but another choice of orbitals often changes a share by 10 to 60% of itself, and typically moves a centre by 0.1 eV, or by 0.3 for an early metal's d and 0.7 for a metal's p."}, "notes": ["Our DFT code projects the states on free atoms' orbitals, made orthogonal by Löwdin's method, and our own script averages over energy, so counts and shares are approximate.", "A shell's centre is the mean energy of the middle 80% of its filled states, over all its element's atoms, and its marks are the means around their 10% and 90% points. Its count includes its share of the bonds, so a formally empty shell has one too.", "Energies are from the Fermi level, and states are counted down to −12 eV, or −17 for Ga 4s and Ga 4p. A shell may have gaps between its marks, so its centre is a mean and needn't be a level. Weight in a distant band can pull a mark far out, and the centre too.", "Densities of states are of both spins, and are converged to about 5%, except beside narrow peaks and in dips. Those at the Fermi level are averaged over about 0.1 eV, so beside a steep edge they take in its tail.", "The rest of the states lies in shells that aren't named, such as most elements' outer s, or in no orbital, as between the atoms. Most metals' empty p shells aren't projected on, so their neighbours' counts and shares take in part of that weight.", "The remaining notes are on the crystal's structure and ground state.", "r²SCAN can give a metal moments that are too large, or that the real one lacks, and can choose the wrong order."], "values": {"filled_shells": {"Mn 3d": {"electrons_per_atom": 5.4, "centre_eV": -3.01, "lower_mark_eV": -4.7, "upper_mark_eV": -1.1}, "Pd 4d": {"electrons_per_atom": 9.4, "centre_eV": -2.68, "lower_mark_eV": -4.6, "upper_mark_eV": -0.8}, "Ga 4s": {"electrons_per_atom": 1.2, "centre_eV": -6.9, "lower_mark_eV": -8.3, "upper_mark_eV": -1.5}, "Ga 4p": {"electrons_per_atom": 2.0, "centre_eV": -3.9, "lower_mark_eV": -5.6, "upper_mark_eV": -1.1}}, "states_at_the_fermi_level_per_eV_per_atom": 0.46, "mean_states_per_eV_per_atom_in_ranges_from_the_fermi_level": {"−1.5 to 0 eV": 1.3, "−0.3 to 0 eV": 0.52, "0 to 0.3 eV": 0.39, "0 to 1.5 eV": 0.34}, "shares_at_the_fermi_level_percent": {"Pd 4d": 54, "Mn 3d": 8, "Ga 4p": 7, "Ga 4s": 2, "the rest": 29}, "states_at_the_fermi_level_per_eV_per_atom_of_its_element": {"Mn 3d": 0.2, "Pd 4d": 0.34, "Ga 4s": 0.095, "Ga 4p": 0.33}}, "structure": {"cell": {"a": 4.251, "b": 6.951, "c": 11.307}, "sites": [["Mn", "4i", 0, 0, 0.2009], ["Pd", "4g", 0, 0.1894, 0], ["Pd", "4j", 0.5, 0, 0.3573], ["Pd", "8l", 0, 0.2834, 0.3494], ["Ga", "2c", 0.5, 0.5, 0]], "relaxed_in": "r²SCAN", "starting_structure": "a calculated one from the Alexandria database"}, "ground_state": {"method": "r²SCAN", "program": "our DFT code", "energy_above_hull_meV_per_atom": 99, "magnetic_order": "antiferromagnetic"}, "notes_on_the_results": {"notes": ["Within 1.5 eV of the Fermi level the density of states, per eV and atom and averaged over about 0.1 eV, is highest (2.13) at the lower end of that range. Within 1.5 eV of the Fermi level it is lowest (0.31) at +0.80 eV."]}, "run_times": {"this_property": ["Our DFT code, r²SCAN single point with density of states (11 atoms, 9×9×9 k-mesh, 17×17×17 k-mesh for the density of states, spin-polarised): 3.5 min on 16 vCPUs (AMD EPYC)."]}}